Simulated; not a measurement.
{"formula": "TiOBr", "space_group": "Pmmn", "property": "relaxed structure and ground state", "method": {"name": "PBE", "program": "VASP 6.6.1", "in_general": "The crystal is relaxed with density functional theory in VASP, a plane-wave PAW code, using PBE, a GGA functional, with spin. DFT starts from a learned potential's guess (PET-MAD or PET-OMat) where that lies near the starting structure, and from the starting structure too where the guess goes far. A few collinear magnetic orders are tried wherever a moment survives, and the relaxation keeps the starting symmetry unless such an order lowers it. All this is at 0 K, for perfectly ordered crystals, without zero-point energy, spin–orbit coupling, a Hubbard U or long-range dispersion forces. VASP gives the energies, forces and stresses, and our own optimiser moves the atoms and the cell, with the stress corrected for the finite cutoff."}, "caution": "Some of these results are doubtful; see the notes after them.", "values": {"volume_Å3_per_atom": 21.16, "density_g_per_cm3": 3.76, "formation_energy_eV_per_atom": -2.139, "band_gap_eV": 0.0, "magnetic_order": "none"}, "structure": {"origin_choice": 2, "cell": {"a": 3.394, "b": 4.101, "c": 9.122}, "sites": [["Ti", "2a", 0.25, 0.25, 0.0643], ["O", "2b", 0.25, 0.75, 0.056], ["Br", "2b", 0.25, 0.75, 0.7171]], "relaxed_in": "PBE", "starting_structure": "a measured one from the Crystallography Open Database", "before_relaxation": {"space_group": "Pmmn", "origin_choice": 2, "cell": {"a": 3.487, "b": 3.787, "c": 8.529}, "sites": [["Ti", "2a", 0.25, 0.25, 0.1108], ["O", "2b", 0.25, 0.75, 0.055], ["Br", "2b", 0.25, 0.75, 0.672]]}}, "measured": ["Measured at an unlisted temperature: a = 3.487 Å, b = 3.787 Å and c = 8.529 Å (Zeitschrift für anorganische und allgemeine Chemie 387, 137, 1972; COD 1523160). The relaxed volume is 12.7% larger. In the measured cell, the relaxed fractional coordinates put the farthest atom 0.40 Å from its measured place. One Ti atom's 4 nearest O in the measured crystal lie at a mean of 2.10 Å, and in the relaxed one the same atoms lie at a mean of 2.04 Å. Either the calculation or the measurement may be at fault, since published coordinates are often much less sure than the cell."], "notes_on_the_results": {"notes": ["Relaxed TiOBr: space group Pmmn, 6 atoms in the primitive cell, 21.16 Å³ per atom, 3.76 g/cm³", "Neighbours: Ti has 4 O (2 at 2.02 and 2 at 2.05 Å) and 2 Br at 2.62 Å [TiO₄Br₂ octahedron, angles 81 to 114°]. O has 4 Ti (2 at 2.02 and 2 at 2.05 Å). Br has 2 Ti at 2.62 Å (81° apart). The shortest Ti–Ti distance is 2.91 Å.", "The strongest bonds, judged by their lengths, form layers, and the shortest contact between those is Br–Br at 4.77 Å.", "DFT ends in this structure both from the starting structure and from a learned potential's guess.", "Formation energy: −2.139 eV per atom, from hcp Ti (space group P6_3/mmc), O₂ molecules and solid Br₂ (space group Cmce).", "Magnetism: undecided, since the lowest states are too close to rank with confidence. One has a net moment of 0.3 μB per formula unit, and the results here are for another, which has no moments.", "This is the lowest state found from eight collinear starts. On the structure relaxed from parallel spins, rougher runs with fewer k-points give the states these energies in meV per Ti, by the share of Ti–Ti pairs that are opposed: all at 8.27 Å (0.2 μB on Ti), −0.1; parallel, 0; no moments, +2.5. With each relaxed and with the full k-points, this state lies 2.6 meV per Ti below parallel spins.", "Band gap (PBE): none, so it is a metal. The density of states at the Fermi level, averaged over about 0.1 eV, is 0.49 per eV per atom."]}, "run_times": {"this_calculation": ["VASP, PBE single point, 13 runs (light settings): from 17 s (6 atoms, 120 k-points) to 2.1 min (12 atoms, 75 k-points, spin-polarised) on 16 vCPUs, summing to 13 min.", "The learned potential PET-OMat, finite-difference Hessian to precondition DFT's relaxation, 10 runs: from 9 s to 12 s (both of those: 6 atoms) on 4 vCPUs, summing to 1.7 min.", "VASP, PBE relaxation, 11 runs: from 73 s (6 atoms, 180 k-points, 3 steps) to 14 min (12 atoms, 200 k-points, spin-polarised, 4 steps) on 16 vCPUs, summing to 85 min.", "VASP, PBE single point with band energies (6 atoms, 336 k-points, bands at 177 k-points): 2.7 min on 16 vCPUs (Intel Xeon).", "Together these used 27 vCPU-hours."]}}